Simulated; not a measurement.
{"formula": "FeMoO4Cl", "space_group": "P4/nmm", "property": "relaxed structure and formation energy", "method": {"name": "r²SCAN+U+rVV10 (U = 2.5 eV on Fe and 2.7 eV on Mo)", "program": "dft", "known_error": "On oxides and halides with a U in our tests, it missed measured formation enthalpies by 0.03 eV per atom and volumes by 2% on average. Its competing phases and elements may have used any of our builds. Put on one zero, their energies agreed within 0.13 meV per atom in nine of ten, but about one magnetic run in fifty ended in another state."}, "notes": ["The hull is built from a list of measured and predicted phases of these elements, in the same method. Most of those were relaxed by a learned potential and then loosely by DFT, which in a few left the potential's cell as it was.", "The energies of the metals with a U, and of O₂, F₂ and Cl₂, each have a shift that is fitted to measured formation enthalpies.", "The formation energy is relative to Fe's fitted energy, Mo's fitted energy, O₂'s fitted energy and Cl₂'s fitted energy.", "Its gap is called direct or indirect in the zone of the magnetic cell, which is twice as large as the crystal's primitive cell and folds its bands.", "In our tests on oxides, the gap in r²SCAN with a U missed measured ones by 0.5 eV on average, and was about as often too wide as too narrow.", "r²SCAN+U+rVV10 can choose the wrong magnetic order, or give one to a crystal that really has none."], "caution": "Some of these results are doubtful; see the notes after them.", "values": {"formation_energy_eV_per_atom": -1.674, "energy_above_hull_meV_per_atom": 11, "band_gap_eV": 2.53, "gap_is_direct": true, "least_direct_gap_eV": 2.53, "density_g_per_cm3": 3.69, "volume_Å3_per_atom": 16.15, "magnetic_order": "antiferromagnetic", "kind_of_order_is_decided_in_this_method": true, "net_moment_μB_per_formula_unit": 0.0, "dimensions_of_bonding": 3, "is_polar": false, "nearest_neighbours_Å": {"Mo–O": 1.76, "Fe–O": 1.96, "Fe–Cl": 2.28}, "neighbours": {"Fe": "4 O at 1.96 Å and 2 Cl at 2.28 and 2.70 Å [FeO₄Cl₂ octahedron, uneven bonds, angles 83 to 97°]", "Mo": "4 O at 1.76 Å [MoO₄ tetrahedron]", "O": "1 Mo at 1.76 Å and 1 Fe at 1.96 Å (Mo–O–Fe 151°)", "Cl": "2 Fe at 2.28 and 2.70 Å (180° apart)"}, "shortest_distances_of_other_pairs_Å": {"Fe–Mo": 3.6}, "lowest_mixture_of_other_formulas": [{"formula": "MoO3", "space_group": "P2_1/c", "share_of_atoms": 0.571, "formation_energy_eV_per_atom": -1.884}, {"formula": "Fe2O3", "space_group": "R-3c", "share_of_atoms": 0.238, "formation_energy_eV_per_atom": -1.715, "structure_is_from": "the Materials Project"}, {"formula": "FeCl3", "space_group": "R-3", "share_of_atoms": 0.191, "formation_energy_eV_per_atom": -1.054, "structure_is_from": "the Materials Project"}], "energy_above_that_mixture_meV_per_atom": 11}, "measured": ["Measured at an unlisted temperature: a = 6.685 Å and c = 5.089 Å (Torardi et al., Journal of Solid State Chemistry 66, 105, 1987; COD 1530888). The relaxed volume is 0.6% smaller. In the measured cell, the relaxed fractional coordinates put every atom within 0.07 Å of its measured place.", "The measured magnetic order is antiferromagnetic (Torardi et al., Journal of Solid State Chemistry, 1984).", "A real order can be non-collinear, or repeat over a longer distance than any of the few arrangements that are calculated.", "Measured: volume 16.24 Å³/atom (diffraction)."], "structure": {"origin_choice": 2, "cell": {"a": 6.734, "c": 4.986}, "sites": [["Fe", "2c", 0.25, 0.25, 0.2571], ["Mo", "2a", 0.75, 0.25, 0], ["O", "8i", 0.25, 0.5385, 0.2085], ["Cl", "2c", 0.25, 0.25, 0.715]], "relaxed_in": "r²SCAN+U+rVV10 (U = 2.5 eV on Fe and 2.7 eV on Mo)", "before_relaxation": {"source": "a measured one from the Crystallography Open Database", "space_group": "P4/nmm", "origin_choice": 2, "cell": {"a": 6.685, "c": 5.089}, "sites": [["Fe", "2c", 0.25, 0.25, 0.2704], ["Mo", "2a", 0.75, 0.25, 0], ["O", "8i", 0.25, 0.5392, 0.2067], ["Cl", "2c", 0.25, 0.25, 0.7091]]}}, "notes_on_the_results": {"notes": ["DFT reaches this structure both by itself and after a learned potential has taken the relaxation's first steps. Its relaxation looked for no distortion of lower symmetry, except any that an order of spins or orbitals brings. A separate calculation of its harmonic phonons, in the same method, gave an imaginary mode. That may mean that the crystal would distort at 0 K, but in a metal or a magnet it can also be only an error of that calculation. These values are for the structure as given.", "Through its 4 O and 2 Cl, Fe shares corners with 2 Fe (Fe–Cl–Fe 180°) and 4 Mo. Through its 4 O, Mo shares corners with 4 Fe.", "The strongest bonds, judged by their lengths, form a three-dimensional network, which would be layers without the Fe–Cl bonds of 2.70 Å or more.", "The MoO₃ in the mixture lies 26 meV per atom below a measured form, which is in space group Pnma (COD 9014987).", "No other structure of this formula was found to lie lower.", "Occupations of the d shells' natural orbitals, out of 1 for each spin, with U = 2.5 eV on Fe and 2.7 eV on Mo: Fe, majority 0.99 × 4, 0.98 and minority 0.24 × 2, 0.11 × 2, 0.09; Mo, 0.40 × 2, 0.39, 0.38 × 2 in both spins."]}, "run_times": {"relaxation_and_ground_state": ["r²SCAN+U+rVV10 single point, 3 runs (14 atoms, 48 k-points, spin-polarised): 7 to 16 s each on 4 vCPUs, summing to 39 s.", "r²SCAN+U+rVV10 single point (28 atoms, 96 k-points, spin-polarised): 25 s on 16 vCPUs (AMD EPYC).", "r²SCAN+U+rVV10 relaxation, 3 runs (14 atoms, spin-polarised): from 13 s (36 k-points, 5 steps) to 52 s (72 k-points, 8 steps) on 4 vCPUs, summing to 83 s.", "r²SCAN+U+rVV10 relaxation (14 atoms, 160 k-points, spin-polarised, 2 steps): 3 s on one H100 GPU.", "r²SCAN+U+rVV10 relaxation (28 atoms, 3×3×3 k-mesh, spin-polarised, 8 steps): 16 s on 16 vCPUs (AMD EPYC).", "r²SCAN+U+rVV10 search for the lowest filling of the orbitals (14 atoms, 3×3×3 k-mesh, spin-polarised, light settings): 2.3 min on 4 vCPUs (Intel Xeon Platinum 8375C).", "r²SCAN+U+rVV10 single point (14 atoms, 48 k-points, light settings): 16 s on 4 vCPUs (AMD EPYC).", "r²SCAN+U+rVV10 single point, 6 runs (14 atoms, spin-polarised, light settings): from 12 s (48 k-points) to 14 s (72 k-points) on 4 vCPUs (AMD EPYC), summing to 78 s.", "r²SCAN+U+rVV10 single point, 14 runs (spin-polarised): from 6 s (28 atoms, 36 k-points, light settings) to 18 s (28 atoms, 96 k-points) on 16 vCPUs (AMD EPYC), summing to 2.7 min.", "r²SCAN+U+rVV10 relaxation (28 atoms, 24 k-points, spin-polarised, 10 steps): 26 s on 16 vCPUs (AMD EPYC).", "r²SCAN+U+rVV10 single point with band energies (28 atoms, 96 k-points, bands at 43 k-points, spin-polarised): 4 s on one H100 GPU.", "r²SCAN+U+rVV10 single point with band energies (28 atoms, 96 k-points, bands at 8 k-points, spin-polarised): 24 s on 16 vCPUs (AMD EPYC).", "Together these used 91 vCPU-minutes and 7 s of an H100."]}}